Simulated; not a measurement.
{"formula": "NbO(AsO4)", "space_group": "P4/n", "property": "point defect", "of": {"defect": "Si on As's site"}, "method": {"name": "HSE06 supercell at one k-point, with the atoms held where r²SCAN left them after a search in PBEsol, and corrected for its size", "program": "VASP 6.6.1, with our DFT code for the band gap and the permittivities, and pydefect 0.10.1 for the correction", "known_error": "Only two deep acceptors' levels were checked, which were 0.06 and 0.13 eV deeper than measured; it binds localised holes less deeply than our study in r²SCAN, by up to 2 eV in the widest gaps."}, "notes": ["Charges from +1 to −1 were calculated, in a supercell of 84 atoms whose images lie 10.1 Å apart. There, at one mean-value k-point, away from Γ, VASP relaxed nine defect structures with PBEsol, and then, with r²SCAN, the best at each charge that the defect held. A relaxation stops, often at its first step in the second functional, once it is predicted to gain under 4 meV more in the first or 8 meV in the second, and that gain is counted. One that runs out of steps may have up to 50 meV left. The size correction (after Kumagai and Oba) uses a static permittivity of 7.8 to 16.2 by axis.", "This Si has no valence electron left to give once the defect's charge is −1, so at +1 the further holes are on the host's atoms. Only the nearest neighbours are listed, so longer bonds may be left out.", "The remaining notes are on the crystal's structure and ground state.", "In a wide-gap oxide of Ti, V, Nb, Ta, Mo or W, the gap in r²SCAN is typically 0 to 15% below the measured edge of absorption, by our tests."], "caution": "Some of these results are doubtful; see the notes after them.", "structure": {"origin_choice": 2, "cell": {"a": 6.569, "c": 4.083}, "sites": [["Nb", "2c", 0.25, 0.25, 0.2932], ["As", "2a", 0.25, 0.75, 0], ["O", "2c", 0.25, 0.25, 0.7257], ["O", "8g", 0.0464, 0.6974, 0.7675]], "relaxed_in": "r²SCAN", "starting_structure": "a calculated one, made by putting other elements into a structure from the Materials Project or the Crystallography Open Database and relaxing it with the learned potential PET-OMat"}, "values": {"host_band_gap_eV": 4.83, "stable_charges": [1, 0, -1], "transition_levels": [{"charges": "+1/0", "above_valence_band_eV": 0.41, "below_conduction_band_eV": 4.42}, {"charges": "0/-1", "above_valence_band_eV": 0.8, "below_conduction_band_eV": 4.04}]}, "ground_state": {"method": "r²SCAN", "program": "our DFT code", "energy_above_hull_meV_per_atom": 0, "magnetic_order": "none"}, "notes_on_the_results": {"notes": ["VASP then ran HSE06 on three of the defect's structures and on the perfect cell, with the atoms held. Those are the states that were stable in r²SCAN or might become so, and the hybrid hasn't tested any other charge. The valence-band top is the perfect cell's highest level, moved by r²SCAN's step from its k-point to the true top, and the gap of 4.8 eV is HSE06's by our DFT code.", "As the Fermi level rises through the gap, the defect's charge goes from +1 to 0, then −1. (+1/0) lies 0.41 eV above the valence-band top and 4.42 eV below the conduction-band bottom. (0/−1) lies 0.80 eV above the valence-band top and 4.04 eV below the conduction-band bottom.", "Counting from the valence-band top, the study from r²SCAN's energies, in the same gap, has (+1/0) unsettled at 0.02 eV; (0/−1) at 1.04 eV. That study's energy at a charge of 0 isn't plain r²SCAN's, whose self-interaction tends to spread a carrier. The trapped hole's energy is taken from its orbital, as calculated in the same structure without that carrier.", "At a charge of −1, it has 4 O at 1.63 Å, where As had 4 O at 1.68 Å. At a charge of 0, with one unpaired electron and 66% of the atoms' spin on one O, it has 4 O at 1.61 to 1.67 Å, where As had 4 O at 1.68 Å. At a charge of +1, it has 4 O at 1.56 to 1.69 Å, where As had 4 O at 1.68 Å, and lies 0.4 Å off the site, and one O atom has moved 0.9 Å off its site, and two O have formed a bond of 1.58 Å.", "At a charge of 0, HSE06 leaves a force of 0.9 eV/Å, net of any in the perfect cell, on an atom, so that state might gain up to some tenths of an eV by relaxing. With self-interaction taken out, the study in r²SCAN traps a hole 1.04 eV from the valence-band top, at a charge of 0. Methods can differ by half an eV or more on such a carrier, even on one structure.", "In the study in r²SCAN, the last hole at a charge of +1 is bound hardly more deeply, if at all, than one that traps itself in the perfect crystal, which gains 0.60 eV with its self-interaction avoided. So it may belong or pass to the host, and that charge may not be stable. In such a compound of Nb, HSE06's gap may be too wide as well as too narrow, and the levels' depths err with it."]}, "run_times": {"this_property": ["Our DFT code, r²SCAN single point (14 atoms, 48 k-points): 6 s on 4 vCPUs (AMD EPYC).", "Our DFT code, HSE06 single point with band energies (14 atoms, 45 k-points, bands at 2 k-points): 24 s on 16 vCPUs (Intel Xeon).", "Our DFT code, r²SCAN single point with band energies (14 atoms, 128 k-points, bands at 4 k-points): 11 s on 4 vCPUs (Intel Xeon).", "Our DFT code, r²SCAN DFPT Γ-point phonons, permittivity and Born charges with their ground state (14 atoms, 48 k-points, further k-points of its own for the field's response): 87 s on 4 vCPUs (AMD EPYC).", "pydefect, finite-size charge corrections, 14 runs: 2 to 4 s each on 4 vCPUs, summing to 39 s.", "Its runs, timed or not, include those on the perfect crystal, and the semilocal search for the defect's structures."]}}